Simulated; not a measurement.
{"guest": "Rh", "face": "NiSi(010)", "about": "Rh in place of Si, from the face inwards. That bears on whether it gathers at the face of a growing film of NiSi, or is buried in it. The face was cut from the crystal with a = 5.16, b = 3.36, c = 5.60 Å, with Ni and Si outermost.", "method": "Plane-wave PAW DFT in VASP 6.6.1, with its usual datasets at 450 eV. rev-vdW-DF2 made the structures, from the proposals of the learned potential PET-MAD. RPBE, BEEF-vdW and r²SCAN+rVV10 are single points on those, with all lengths scaled to each one's own lattice. The face is an ideal one, in a small cell with no other defect, and energies are electronic unless they say otherwise. The slab is Ni28Si28, 10.0 Å thick with its lowest 16 atoms held, in a cell of 0.58 nm² by 23.6 Å. Its k-mesh is 3×3 for structures and 5×5 for energies, which are extrapolated from a Gaussian smearing of 0.2 eV, and have a dipole correction. The slab's runs have no spin, and each state was tested for a magnet from one start in rev-vdW-DF2. Against rev-vdW-DF2's, lengths are +1.0% in RPBE, +0.5% in BEEF-vdW, -0.8% in r²SCAN+rVV10. The guest is counted from solid Rh, and the atom that it replaces from solid Si, which needn't be in equilibrium with this compound.", "search": "One Si atom was replaced in each of 4 of its planes. At each site, PET-MAD relaxed 32 starts up to 1.5 Å off the site, and DFT the lowest one or two that stayed within 2.4 Å of it and left the other atoms on theirs. Any structure in which whole planes of the film had slid was set aside, even if lower, since these values are for the unfaulted film. The guest may be lower between the atoms, on top of the face, or where a neighbour has filled the site, none of which is sought here, and nor is any barrier.", "known_errors": ["Our check against measurements, mostly quoted ones, had only lone atoms in pure metals, with no halogen and only two on a lattice site. It added the interstitials' zero-point energies. For the deepest H's energy against the enthalpy of solution in the bulk, in 14 cases (H), rev-vdW-DF2 was off by a mean 0.11 eV (24% of their mean size), and by 21% in the changes between them, which met our mark. The first figure is 42% in RPBE, 52% in BEEF-vdW and 23% in r²SCAN+rVV10. For the face's state against the deepest, beside the enthalpy of segregation, in 15 cases (C, S, Si and H), rev-vdW-DF2 was off by a mean 0.29 eV (23% of their mean size), and by 56% in the changes between them, which missed our mark. The first figure is 25% in RPBE, 25% in BEEF-vdW and 30% in r²SCAN+rVV10. Those on a lattice site were off by 0.70 eV (50%) and 0.75 eV (79%), against measurements that we had marked beforehand as weak.", "In random samples, the differences between a case's states and tops moved by a mean 0.01 eV (1% of their mean size) and at most 0.10 eV, in 174 cases, with two more k-points each way in rev-vdW-DF2. Lone atoms' formation energies then moved by a mean 0.01 eV (1% of their mean size) and at most 0.14 eV, in 171 cases. The Bader charges' grid wasn't tested.", "Our DFT code, a second code with its own datasets, differed on the energies between states and tops by a mean 0.02 eV (1% of their mean size) and at most 0.14 eV, in 122 cases, and in r²SCAN+rVV10 by a mean 0.02 eV (1% of their mean size) and at most 0.15 eV, in 122 cases. It didn't repeat the formation energies.", "On lattice sites, a larger slab moved those differences in rev-vdW-DF2 by a mean 0.11 eV (13% of their mean size) and at most 0.53 eV, in 18 cases, and the formation energies by a mean 0.09 eV (5% of their mean size) and at most 0.59 eV, in 20 cases.", "Between the atoms, a larger slab moved those differences in rev-vdW-DF2 by a mean 0.08 eV (4% of their mean size) and at most 0.37 eV, in 9 cases, and the formation energies by a mean 0.05 eV (4% of their mean size) and at most 0.20 eV, in 9 cases.", "With three times the starts, on the same potential, 1 of 119 states and 1 of 15 tops were new or over 0.05 eV lower."], "sites": [{"site_under_the_outermost_atoms_Å": 0.0, "the_guest_lies": "in the site", "formation_energy_eV": {"rev-vdW-DF2": 1.11, "RPBE": 0.78, "BEEF-vdW": 0.72, "r²SCAN+rVV10": 1.07, "range": "0.39 eV, 42% of their mean size", "signs": "agree"}, "energy_over_that_at_5.0_Å_eV": {"rev-vdW-DF2": -0.82, "RPBE": -0.96, "BEEF-vdW": -1.0, "r²SCAN+rVV10": -0.94, "range": "0.18 eV, 19% of their mean size", "signs": "agree"}, "in_rev-vdW-DF2": {"move_off_the_site_Å": 0.46, "height_over_the_clean_face's_outermost_atoms_Å": 0.21, "nearest_neighbours_Å": {"Si": [2.41, 2.47], "Ni": [2.51, 2.63, 2.67, 2.84]}, "bader_charge_e": -0.43, "largest_move_of_a_film_atom_Å": 0.4, "it_and_its_neighbours_Å": "Rh 0.00 0.00 0.21; Si 0.14 1.70 -1.49; Si 2.41 0.50 0.04; Ni 1.31 -0.28 -1.91; Ni -1.49 2.15 -0.05; Ni -1.04 -1.59 -1.65; Ni -2.83 -0.19 -0.02"}}, {"site_under_the_outermost_atoms_Å": 1.6, "the_guest_lies": "in the site", "formation_energy_eV": {"rev-vdW-DF2": 0.68, "RPBE": 0.42, "BEEF-vdW": 0.39, "r²SCAN+rVV10": 0.63, "range": "0.29 eV, 55% of their mean size", "signs": "agree"}, "energy_over_that_at_5.0_Å_eV": {"rev-vdW-DF2": -1.24, "RPBE": -1.33, "BEEF-vdW": -1.33, "r²SCAN+rVV10": -1.39, "range": "0.15 eV, 11% of their mean size", "signs": "agree"}, "in_rev-vdW-DF2": {"move_off_the_site_Å": 0.72, "height_over_the_clean_face's_outermost_atoms_Å": -1.3, "nearest_neighbours_Å": {"Si": [2.27, 2.42, 2.59], "Ni": [2.46, 2.51, 2.75]}, "bader_charge_e": -0.71, "largest_move_of_a_film_atom_Å": 1.47, "it_and_its_neighbours_Å": "Rh 0.00 0.00 -1.30; Si -1.94 -0.27 -0.16; Si 1.92 -0.72 -0.01; Ni 1.34 1.56 0.04; Ni 0.02 -1.09 -3.56; Si -0.68 -2.45 -1.75; Ni 1.26 1.36 -3.34"}}, {"site_under_the_outermost_atoms_Å": 3.3, "the_guest_lies": "in the site", "formation_energy_eV": {"rev-vdW-DF2": 1.12, "RPBE": 0.85, "BEEF-vdW": 0.79, "r²SCAN+rVV10": 1.06, "range": "0.33 eV, 35% of their mean size", "signs": "agree"}, "energy_over_that_at_5.0_Å_eV": {"rev-vdW-DF2": -0.8, "RPBE": -0.9, "BEEF-vdW": -0.93, "r²SCAN+rVV10": -0.96, "range": "0.16 eV, 18% of their mean size", "signs": "agree"}, "in_rev-vdW-DF2": {"move_off_the_site_Å": 0.63, "height_over_the_clean_face's_outermost_atoms_Å": -2.96, "nearest_neighbours_Å": {"Si": [2.37, 2.54, 2.66, 2.68, 2.84], "Ni": [2.55, 2.55, 2.63, 2.72, 2.73]}, "bader_charge_e": -0.54, "largest_move_of_a_film_atom_Å": 0.92, "it_and_its_neighbours_Å": "Rh 0.00 0.00 -2.96; Si 0.20 2.06 -1.80; Si 1.00 -1.88 -1.57; Ni -1.38 -1.53 -1.45; Ni 1.22 0.10 -5.19; Ni 1.80 0.26 -1.05; Si 2.48 0.87 -3.33; Si -0.43 0.17 -0.31; Ni -1.14 -1.34 -5.03; Ni -2.71 -0.04 -3.33; Si 0.09 2.10 -4.86"}}, {"site_under_the_outermost_atoms_Å": 5.0, "the_guest_lies": "in the site", "formation_energy_eV": {"rev-vdW-DF2": 1.92, "RPBE": 1.75, "BEEF-vdW": 1.72, "r²SCAN+rVV10": 2.01, "range": "0.29 eV, 16% of their mean size", "signs": "agree"}, "in_rev-vdW-DF2": {"move_off_the_site_Å": 0.33, "height_over_the_clean_face's_outermost_atoms_Å": -4.81, "nearest_neighbours_Å": {"Si": [2.41, 2.58, 2.81], "Ni": [2.45, 2.46, 2.56, 2.6, 2.64, 2.65]}, "bader_charge_e": -0.43, "largest_move_of_a_film_atom_Å": 0.47, "it_and_its_neighbours_Å": "Rh 0.00 0.00 -4.81; Si -1.87 -0.48 -3.38; Ni 0.27 -1.42 -6.79; Ni 0.26 -1.62 -2.99; Ni 1.56 1.19 -3.17; Si -1.86 -0.42 -6.55; Ni 0.01 2.59 -4.98; Ni -2.36 1.16 -4.97; Ni 1.50 1.10 -6.71; Si -0.42 -2.78 -4.95"}}], "doubts": ["Some of these results are doubtful; see the notes after them."], "notes_on_the_results": {"doubts": ["The state at 1.6 Å has one of the film's atoms 1.5 Å off its site, so its energy includes that rearrangement."]}, "run_times": ["rev-vdW-DF2 single points on a crystal at several volumes in VASP, 3 runs (1 to 8 atoms): 361 to 1,259 s each on 16 vCPUs (AMD EPYC).", "RPBE single points on a crystal at several volumes in VASP, 3 runs (1 to 8 atoms): 23 to 200 s each on 16 vCPUs (AMD EPYC, Intel Xeon).", "BEEF-vdW single points on a crystal at several volumes in VASP, 3 runs (1 to 8 atoms): 242 to 592 s each on 16 vCPUs (AMD EPYC, Intel Xeon).", "r²SCAN+rVV10 single points on a crystal at several volumes in VASP, 3 runs (1 to 8 atoms): 82 to 719 s each on 16 vCPUs (AMD EPYC).", "a search with the learned potential PET-MAD, 5 runs (56 atoms): 36 to 126 s each on 16 vCPUs (AMD EPYC, Intel Xeon).", "rev-vdW-DF2 relaxation of a slab in VASP, with the learned potential PET-MAD choosing the steps, 6 runs (56 atoms): 355 to 723 s each on 16 vCPUs (AMD EPYC, Intel Xeon).", "rev-vdW-DF2 single point on a slab in VASP, with Bader's charges by critic2, 5 runs (56 atoms): 396 to 798 s each on 16 vCPUs (AMD EPYC).", "RPBE, BEEF-vdW and r²SCAN+rVV10 single points on a slab in VASP, 5 runs (56 atoms): 1,999 to 2,437 s each on 16 vCPUs (AMD EPYC).", "rev-vdW-DF2 test for spin in VASP, 5 runs (56 atoms): 1,442 to 4,659 s each on 16 vCPUs (AMD EPYC, Intel Xeon)."]}